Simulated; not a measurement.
{"formula": "Ba2ScInSe5", "space_group": "Cmc2_1", "property": "Bader charges", "method": {"name": "r²SCAN+rVV10, with Bader's analysis of the density", "program": "our DFT code", "known_error": "In our tests on over 100 crystals, our DFT code's and VASP's mean charges of an element differed by 0.01 e in the median, and by about 0.3 e at most, in perchlorates, where our DFT code's match a calculation with all the electrons."}, "notes": ["Sites are numbered by element in the order of the structure's list, and are given only where an element's atoms differ by 0.05 e or more.", "A Bader charge is not an oxidation state: in a salt it's usually smaller, and in an alloy it also counts how the atoms share the space.", "Our own script averages the atoms' charges, and gives any maximum of the density on a bond between two like atoms of a non-metal or metalloid to those atoms.", "The remaining notes are on the crystal's structure and ground state.", "The gap in r²SCAN+rVV10 is typically 20 to 30% too narrow, by our tests."], "structure": {"cell": {"a": 4.192, "b": 18.625, "c": 13.234}, "sites": [["Ba", "4a", 0, 0.1187, 0], ["Ba", "4a", 0, 0.1349, 0.3726], ["Sc", "4a", 0, 0.2126, 0.665], ["In", "4a", 0, 0.4458, 0.2442], ["Se", "4a", 0, 0.0541, 0.629], ["Se", "4a", 0, 0.2908, 0.0343], ["Se", "4a", 0, 0.3096, 0.3084], ["Se", "4a", 0, 0.3511, 0.683], ["Se", "4a", 0, 0.4952, 0.9155]], "relaxed_in": "r²SCAN+rVV10", "starting_structure": "a calculated one from the Alexandria database"}, "values": {"mean_charges_e": {"Ba": 1.45, "Sc": 1.81, "In": 1.1, "Se": -1.16}, "charges_of_unlike_sites_e": {"Se1": -0.92, "Se2": -1.29, "Se3": -1.23, "Se4": -1.3, "Se5": -1.08}, "mean_basin_volumes_Å3": {"Ba": 26.7, "Sc": 11.4, "In": 19.8, "Se": 34.7}}, "ground_state": {"method": "r²SCAN+rVV10", "program": "our DFT code", "energy_above_hull_meV_per_atom": 2, "magnetic_order": "none"}, "run_times": {"this_property": ["Our DFT code, r²SCAN+rVV10 single point with Bader charges (18 atoms, 80 k-points): 37 s on 16 vCPUs (AMD EPYC)."]}}